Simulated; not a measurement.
{"formula": "Tl2ZnNp3O12", "space_group": "C2/m", "property": "relaxed structure and formation energy", "method": {"name": "r²SCAN", "program": "dft", "known_error": "On compounds of Pa to Cm in our tests, with or without rVV10, it missed over 50 measured formation enthalpies by 0.07 to 0.08 eV per atom and 147 volumes by 2.2% on average."}, "notes": ["A learned potential took the relaxation's first steps, and DFT finished it. No distortion of lower symmetry was looked for, except any that an order of spins or orbitals brings, so the crystal may be unstable against one.", "The values with spin–orbit coupling rest on a further run, with no atom moved and the spins started along c. All the others leave it out. With Pa to Cm we haven't tested the coupling's effect on the formation energy against measurement, and it can differ much between functionals and between programs.", "The hull is built from a list of measured and predicted phases of these elements, in the same method. Most of those were relaxed by a learned potential and then loosely by DFT, which in a few left the potential's cell as it was.", "In our tests the cohesive energies of Th to Cm missed by up to 1 eV per atom.", "Without spin–orbit coupling, which lowers free atoms of Tl, Pb, Bi and Po, the cohesive energy is too high.", "The states at the Fermi level are averaged over about 0.1 eV.", "A label such as Np1 counts that element's sites, in the structure's order.", "The formation energy is relative to hcp Tl, hcp Zn, α-Np and O₂ molecules.", "Our list of phases has no other structure of this formula, so none was compared.", "A partly filled 5f shell has several states in r²SCAN, and a calculation can end in one that is up to 0.1 eV per atom above the lowest, with another gap and another ranking of the magnetic orders. An order of the 5f electrons can distort a crystal far more here than it really does: in our tests it strained a cubic one by 3.5%.", "The moments on neptunium are the spins alone, without the orbital moment, which opposes the spin and is usually as large or larger. The real moments on neptunium, and their order, may be quite different, or they may vanish.", "Neptunium has no stable isotope, so this crystal is radioactive.", "r²SCAN can give a metal moments that are too large, or that the real one lacks, and can choose the wrong order."], "caution": "Some of these results are doubtful; see the notes after them.", "values": {"formation_energy_eV_per_atom": -2.291, "energy_above_hull_meV_per_atom": 79, "cohesive_energy_eV_per_atom": 5.22, "band_gap_eV": 0.0, "states_at_fermi_level_per_eV_per_atom": 0.57, "unenhanced_sommerfeld_coefficient_mJ_per_K2_per_mol_of_atoms": 1.34, "density_g_per_cm3": 7.34, "volume_Å3_per_atom": 17.32, "magnetic_order": "ferromagnetic", "kind_of_order_is_decided_in_this_method": false, "net_moment_μB_per_formula_unit": 1.0, "formation_energy_with_spin_orbit_eV_per_atom": -2.325, "band_gap_with_spin_orbit_eV": 0.0, "states_at_fermi_level_with_spin_orbit_per_eV_per_atom": 0.51, "dimensions_of_bonding": 3, "is_polar": false, "nearest_neighbours_Å": {"Np–O": 1.84, "Zn–O": 2.04, "Tl–O": 2.65}, "neighbours": {"Tl": "1 O at 2.65 Å [4 more O at 3.35 to 3.44 Å]", "Zn": "6 O (4 at 2.04 and 2 at 2.09 Å) [ZnO₆ octahedron]", "Np1": "6 O (2 at 1.84 and 4 at 2.10 Å, the nearest two 180° apart) [NpO₆ octahedron, uneven bonds, angles 87 to 93°]", "Np2": "6 O (2 at 1.86, 2 at 2.12 and 2 at 2.14 Å, the nearest two 180° apart) [NpO₆ octahedron, uneven bonds, angles 87 to 93°]", "O1 and O4": "1 Np at 1.84 to 1.86 Å and 1 Zn at 2.04 to 2.09 Å", "O2": "2 Np at 2.14 Å (134° apart) and 1 Tl at 2.65 Å", "O3": "2 Np at 2.10 and 2.12 Å (139° apart)"}, "shortest_distances_of_other_pairs_Å": {"Zn–Np": 3.68, "Np–Np": 3.93}, "lowest_mixture_of_other_formulas": [{"formula": "NpO3", "space_group": "I4/mcm", "share_of_atoms": 0.444, "formation_energy_eV_per_atom": -2.971, "structure_is_by_analogy": true}, {"formula": "Tl2Np2O7", "space_group": "Imma", "share_of_atoms": 0.306, "formation_energy_eV_per_atom": -2.484, "structure_is_by_analogy": true}, {"formula": "Tl2O3", "space_group": "Ia-3", "share_of_atoms": 0.139, "formation_energy_eV_per_atom": -0.783, "structure_is_from": "the Materials Project"}, {"formula": "ZnO", "space_group": "P6_3mc", "share_of_atoms": 0.111, "formation_energy_eV_per_atom": -1.636, "structure_is_from": "the Materials Project"}], "energy_above_that_mixture_meV_per_atom": 79}, "structure": {"cell": {"a": 12.437, "b": 7.856, "c": 7.407, "beta": 120.51}, "sites": [["Tl", "4i", 0.4251, 0, 0.6849], ["Zn", "2a", 0, 0, 0], ["Np", "2c", 0, 0, 0.5], ["Np", "4e", 0.25, 0.25, 0], ["O", "4i", 0.0612, 0, 0.3196], ["O", "4i", 0.3286, 0, 0.0669], ["O", "8j", 0.1239, 0.194, 0.681], ["O", "8j", 0.1274, 0.1885, 0.0611]], "relaxed_in": "r²SCAN", "before_relaxation": {"source": "a calculated one from the Alexandria database", "space_group": "R-3m", "cell": {"a": 7.905, "c": 17.816}, "sites": [["Tl", "6c", 0, 0, 0.3875], ["Zn", "3a", 0, 0, 0], ["Np", "9d", 0.5, 0, 0.5], ["O", "18h", 0.1273, 0.8727, 0.9348], ["O", "18h", 0.1305, 0.8695, 0.1905]]}}, "notes_on_the_results": {"notes": ["The crystal's relaxation moved far from the starting structure.", "The crystal's relaxation began in space group R-3m with 18 atoms in the primitive cell, and didn't keep that symmetry.", "Through its 6 O, Zn shares corners with 6 Np. Through its 6 O, each Np shares corners with 2 Zn and 4 Np (Np–O–Np 134 to 139°). That count leaves out Tl.", "The magnetic order is undecided, since the lowest states are too close to rank with confidence.", "Any gap is under 0.05 eV. Its Fermi level lies less than 0.1 eV above a gap of about 0.5 eV, with 1 electron between them for every 18 atoms, and less than 0.1 eV below a gap of about 0.4 eV, with 1 hole between them for every 18 atoms. r²SCAN puts the filled 5f levels of neptunium too high and the empty ones too low, which can close a gap, and then makes its magnetic order unreliable. Such salts are usually insulators, so the real crystal may well have a gap."]}, "run_times": {"relaxation_and_ground_state": ["The learned potential PET-OMat, first guess at the structure, which DFT may not use (18 atoms): 8 s on 4 vCPUs (Intel Xeon).", "r²SCAN single point, 4 runs (18 atoms): from 30 s (108 k-points, light settings) to 78 s (108 k-points, spin-polarised, light settings) on 4 vCPUs (Intel Xeon), summing to 4.0 min.", "r²SCAN single point, 12 runs (spin-polarised): from 25 s (18 atoms, 3×3×3 k-mesh) to 5.8 min (36 atoms, 64 k-points, light settings) on 16 vCPUs, summing to 28 min.", "r²SCAN relaxation, 8 runs (spin-polarised): from 39 s (18 atoms, 7×7×7 k-mesh, 2 steps) to 18 min (36 atoms, 108 k-points, 18 steps) on 16 vCPUs, summing to 68 min.", "r²SCAN single point with band energies, 2 runs (18 atoms, 400 k-points, spin-polarised): 54 s (bands at 49 k-points) and 2.9 min (bands at 242 k-points) on 16 vCPUs.", "r²SCAN single point with density of states (18 atoms, 60 k-points, 480-point k-mesh for the density of states, spin-polarised): 23 s on 16 vCPUs (AMD EPYC).", "r²SCAN+SOC single point with density of states (18 atoms, 60 k-points, 480-point k-mesh for the density of states): 2.9 min on 16 vCPUs (AMD EPYC).", "Together these used 28 vCPU-hours."]}}